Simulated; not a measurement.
{"formula": "La2CrSbO7", "space_group": "Imma", "property": "magnetic ground state among collinear orders", "method": {"name": "r²SCAN+U (U = 1 eV on Cr)", "program": "dft", "known_error": "On oxides and halides with a U in our tests, it told rightly whether a magnet has a net moment or is an antiferromagnet in 158 of 184, missed measured ordered moments by 0.3 μB on average, and gave an order to 10 of 11 that really have none. Its competing phases and elements may have used one too. Put on one zero, their energies agreed within 0.13 meV per atom in nine of ten, but about one magnetic run in fifty ended in another state."}, "notes": ["The moments are spins alone, and a site's is that within a sphere whose radius is about 0.4 of its atom's shortest bond.", "The values with spin–orbit coupling rest on a further run, with no atom moved and the spins started along c. All the others leave it out.", "In our tests on oxides, the gap in r²SCAN with a U missed measured ones by 0.5 eV on average, and was about as often too wide as too narrow."], "caution": "Some of these results are doubtful; see the notes after them.", "values": {"magnetic_order": "ferromagnetic", "kind_of_order_is_decided_in_this_method": false, "net_moment_μB_per_formula_unit": 3.0, "magnetisation_T": 0.24, "site_moments_μB": {"Cr": 2.53}, "with_spin_orbit": {"sizes_of_spin_moments_μB": {"Cr": 2.53}, "net_spin_moment_μB_per_formula_unit": 3.0}, "without_it_on_the_same_k_points": {"sizes_of_spin_moments_μB": {"Cr": 2.53}, "net_spin_moment_μB_per_formula_unit": 3.0}, "list_of_orders": [{"order": "parallel spins", "energy_meV_per_magnetic_atom": 0}, {"order": "spins opposed in none of the Cr–Cr pairs at 3.73 Å, half at 6.44 Å and half at 7.47 Å", "energy_meV_per_magnetic_atom": 0.4}, {"order": "spins opposed in none of the Cr–Cr pairs at 3.73 Å, all at 6.44 Å and none at 7.47 Å", "energy_meV_per_magnetic_atom": 0.8}, {"order": "spins opposed in half of the Cr–Cr pairs at 3.73 Å, none at 6.44 Å and half at 7.47 Å", "energy_meV_per_magnetic_atom": 3.0}, {"order": "spins opposed in all of the Cr–Cr pairs at 3.73 Å, none at 6.44 Å and none at 7.47 Å", "energy_meV_per_magnetic_atom": 6.0}]}, "structure": {"cell": {"a": 7.464, "b": 7.478, "c": 10.488}, "sites": [["La", "4a", 0, 0, 0], ["La", "4c", 0.25, 0.25, 0.25], ["Cr", "4d", 0.25, 0.25, 0.75], ["Sb", "4b", 0, 0, 0.5], ["O", "4e", 0, 0.25, 0.1276], ["O", "4e", 0, 0.25, 0.4263], ["O", "4e", 0, 0.25, 0.8315], ["O", "16j", 0.1956, 0.0454, 0.6248]], "relaxed_in": "r²SCAN+U (U = 1 eV on Cr)", "starting_structure": "a guess, made by putting other elements into another crystal's structure, and relaxing or resizing it with learned potentials"}, "ground_state": {"method": "r²SCAN+U", "program": "dft", "energy_above_hull_meV_per_atom": 30}, "notes_on_the_results": {"notes": ["By their coarse meshes of k-points, the list's energies can be several meV off.", "The magnetic order is undecided, since the lowest states are too close to rank with confidence. One of them has opposed spins and no net moment, and the values are for another.", "This is the lowest state found from ten collinear starts. The list's distances and energies, per Cr, are from rougher runs with fewer k-points, on the structure relaxed from parallel spins. With the full k-points, and relaxed only where that promised a gain, the best other state lies 0.4 meV per Cr higher. The gap depends on the order: in r²SCAN+U and on the same k-points, another state, with opposed spins and no net moment, has a gap that is 0.15 eV wider. In the rougher runs, an opposed order at +3.0 meV per Cr has a gap in r²SCAN+U that is 0.31 eV wider than parallel spins'. The list leaves out further states, from +3.5 up."]}}